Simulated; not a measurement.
{"material": "amorphous SiO₂/largely crystalline HfO₂ with an oxide layer of 50% Mg and 50% Nb, at 10.9×10¹⁴ cations/cm²", "family": "thinner and thicker dipole layers between amorphous silica and largely crystalline hafnia", "design": {"dopant": "Mg", "codopant": "Nb", "share": 50, "cations": 12}, "added_cations_1e14_per_cm2": {"Mg": 5.44, "Nb": 5.44}, "method": "Learned potentials made this structure. NEP89 quenched the two films, and PET-MAD relaxed them, and then, with every mass set to 25 u, melted the middle of the stack at 5000 K, held it at 3200 K for 4.5 ps, cooled it to 1400 K in 9 ps and then to 100 K, and relaxed it. r²SCAN at 500 eV (PAW, Γ point, dipole correction) then relaxed it for up to 12 steps, towards 0.12 eV/Å. Atoms tagged 0 stayed where the potentials put them, and those tagged 2 moved as one body. The undoped stacks' and crystalline oxides' values were calculated beforehand in the DFT code, with the same PAW files. A threshold shift is the vacuum step of a blank, which is the same stack with a layer of HfO₂, less this stack's. The blank's layer has as many cations as this one. What HSE06 adds to the blank is taken from a blank with eight. No cell was tested for whether bonds still join the silica to the hafnia.", "check_against_measurements": "At this dose the method failed its check. With La, Al and Y, mean shifts from the blank were 0.37 V off, where predicting no shift gives 0.29, though the three came out in the measured order. From the stack with no layer, which wasn't the check's zero, they were 0.20 V off. The measured values were interpolated or scaled from other doses, and the other elements and quantities are unchecked at this one. Measured with Mg alone, in other stacks: −0.2 V (Ritzenthaler et al., ICICDT 2015) and −0.5 V (Sato et al., VLSI Symposium 2008), both at unknown doses. No measured shift was compared for Nb.", "limits": "There is no silicon channel, gate metal or fixed charge, and the layer was put at the interface by hand. The potentials have no explicit long-range electrostatics. PET-MAD's energies favour large dipoles more than r²SCAN's do, so it probably exaggerates differences between layers. The slab's free faces can set its gap. The melt's height is fixed by an assumed volume for each oxide, which the added thickness mostly repeats.", "note": "This is one small glass. Its step scatters from glass to glass by 0.6 to 1.2 V, depending on the layer, so only the mean of many is a prediction. A state's shares are as the DFT code divides it among the atoms, and another division would give other shares.", "zero_of_the_shifts": "The blank only adds HfO₂ to HfO₂, which should shift nothing, yet its vacuum step lies 0.41 ± 0.05 V from that of the stack with no layer, for an unknown cause. So the zero of these shifts is unsure by about that much, and those from the blank were mostly more negative than the measured ones. This layer's mean shift is negative from the blank and positive from the stack with no layer, so the calculation doesn't show which way it moves a threshold.", "threshold_shift_of_all_cells_V": {"mean": -0.16, "standard_error": 0.075, "cells": 128, "mean_from_the_stack_with_no_layer": 0.25}, "r2SCAN": {"vacuum_step_hafnia_less_silica_eV": -2.368, "slab_gap_eV": 3.086, "highest_filled_state_shares": {"Si": 0.04, "O": 0.96, "Hf": 0.0, "Nb": 0.0, "Mg": 0.0}, "lowest_empty_state_shares": {"Si": 0.0, "O": 0.32, "Hf": 0.03, "Nb": 0.64, "Mg": 0.01}, "threshold_shift_V": 0.375, "largest_force_left_eV_per_angstrom": 0.139, "dopants": {"Mg": {"effective_coordination_number": 4.27, "oxygen_bond_angstrom": 2.016, "share_of_its_oxygens_on_Si": 0.55, "share_of_its_oxygens_on_Hf": 0.15}, "Nb": {"effective_coordination_number": 4.33, "oxygen_bond_angstrom": 1.898, "share_of_its_oxygens_on_Si": 0.25, "share_of_its_oxygens_on_Hf": 0.33}}, "Si_O_Si_bridges": 42, "oxygens_on_one_Si": 14, "O_O_bonds": 0}, "structure_from_the_learned_potentials": {"cell_angstrom": [10.5, 10.5, 30.0], "elements": "Si Si Si O O Si O Si O O O O O Si O Si O Si O O O Si O O Si O O O O O Si Si Si O Si Si O Si O O O O Si O Si O O O O O Si Si O O O Si Si O O O Si O O Si O O O O O O O O O O Hf O Hf Hf Hf O O Hf O O O O O O Hf Hf O Hf Hf O O Hf Hf O O Hf Hf Hf O O O Hf O Hf O Hf Hf O O O O O Hf O O Hf O O O O O O O O O O Hf O O O O O Hf O O Hf O O O Hf Nb O O O O O O O Mg Nb O Nb O O Mg O Nb Mg Mg O O O O O Mg Nb Nb Mg O O O O O", "tags": "011111111000010101011101111100100011001111100111110000000001000010010111211122221121122112212122121221212111221211121122111121211211222121222221111111111111111111111111111111111", "positions_angstrom": [[6.223, 4.49, 6.531], [6.098, 4.485, 9.593], [8.302, 2.595, 10.653], [4.086, 10.019, 12.658], [9.272, 7.229, 13.265], [1.417, 5.656, 10.703], [0.983, 4.952, 9.318], [9.594, 7.284, 11.685], [8.358, 7.331, 10.652], [4.187, 0.811, 5.881], [7.568, 8.087, 5.982], [6.368, 3.982, 8.059], [7.666, 4.291, 5.783], [5.368, 6.952, 13.09], [9.73, 7.758, 7.464], [3.248, 0.39, 11.565], [4.166, 2.169, 8.075], [5.257, 3.085, 13.974], [9.373, 4.705, 7.718], [5.665, 1.69, 16.627], [4.686, 3.3, 12.476], [6.2, 8.081, 17.522], [4.89, 8.663, 6.336], [0.71, 10.448, 17.131], [3.316, 9.14, 14.285], [6.388, 6.005, 9.921], [4.54, 5.736, 12.489], [6.683, 9.379, 10.414], [3.679, 10.112, 8.174], [10.27, 10.38, 7.191], [7.328, 10.39, 9.321], [9.988, 9.17, 8.205], [6.169, 7.696, 6.791], [6.127, 0.39, 8.356], [6.778, 7.583, 10.143], [4.032, 4.485, 11.619], [9.416, 6.224, 5.434], [9.2, 7.764, 5.929], [9.61, 3.267, 9.984], [2.418, 4.692, 11.52], [4.263, 7.89, 13.817], [0.064, 8.523, 11.263], [1.401, 8.622, 10.332], [8.571, 9.499, 8.882], [10.389, 3.931, 8.73], [5.988, 7.691, 11.761], [7.977, 1.206, 9.944], [7.057, 3.586, 10.543], [2.053, 7.119, 10.372], [6.864, 9.653, 13.933], [9.216, 4.729, 6.088], [3.746, 9.859, 6.554], [6.428, 7.874, 8.415], [5.076, 3.48, 5.926], [2.205, 9.547, 6.014], [0.645, 10.102, 5.858], [0.906, 2.618, 6.189], [0.977, 9.071, 8.825], [0.717, 1.18, 5.386], [4.56, 4.285, 10.099], [3.995, 2.358, 6.455], [5.842, 6.102, 6.493], [2.51, 2.918, 6.063], [4.596, 0.791, 8.837], [4.402, 0.848, 10.435], [0.59, 2.769, 7.809], [10.373, 3.712, 5.512], [2.359, 9.777, 10.801], [10.183, 8.895, 5.163], [6.525, 6.671, 14.183], [3.878, 3.254, 14.895], [2.448, 1.583, 12.21], [9.748, 4.632, 23.015], [4.47, 6.046, 21.077], [7.887, 4.76, 19.546], [0.798, 5.964, 21.074], [0.999, 0.497, 23.308], [6.248, 8.405, 24.405], [2.744, 3.159, 24.407], [6.248, 9.879, 23.016], [7.154, 1.29, 18.825], [9.763, 2.268, 20.758], [6.247, 1.907, 22.822], [1.09, 0.648, 21.157], [0.975, 8.533, 20.861], [4.496, 1.862, 24.78], [0.997, 1.867, 24.78], [4.519, 1.182, 21.028], [6.338, 2.046, 20.689], [9.747, 3.161, 24.407], [2.749, 9.882, 23.022], [9.724, 7.363, 20.675], [6.244, 3.158, 24.407], [9.171, 5.792, 15.736], [0.997, 7.115, 24.781], [9.75, 8.41, 24.409], [2.785, 7.408, 17.35], [2.748, 1.909, 22.822], [6.669, 8.772, 18.947], [4.497, 0.495, 23.307], [4.495, 5.744, 23.3], [8.182, 10.022, 19.549], [6.25, 7.156, 22.818], [5.829, 3.659, 19.644], [7.993, 1.862, 24.778], [0.948, 9.974, 19.334], [4.542, 8.614, 20.863], [2.669, 1.982, 20.683], [7.998, 7.112, 24.774], [0.996, 5.749, 23.304], [6.213, 7.553, 20.758], [0.993, 4.309, 24.834], [7.977, 3.271, 20.98], [9.799, 3.811, 19.378], [3.141, 3.745, 19.776], [4.496, 4.304, 24.828], [1.216, 4.618, 19.581], [9.213, 6.3, 18.92], [9.753, 1.912, 22.824], [2.748, 8.408, 24.407], [9.792, 0.873, 19.279], [1.047, 3.231, 21.055], [6.348, 6.127, 19.314], [7.959, 0.727, 21.182], [7.996, 4.305, 24.83], [8.082, 5.997, 21.201], [9.75, 9.882, 23.02], [8.052, 8.591, 21.013], [7.783, 1.317, 15.459], [6.246, 4.629, 23.015], [2.841, 7.632, 20.73], [5.739, 1.542, 13.804], [4.499, 7.11, 24.774], [2.746, 7.159, 22.82], [9.758, 7.161, 22.821], [9.394, 8.552, 15.869], [7.996, 5.744, 23.303], [3.618, 5.182, 17.104], [2.744, 4.632, 23.019], [7.997, 0.494, 23.307], [4.499, 9.552, 24.832], [7.996, 9.554, 24.833], [1.0, 9.558, 24.837], [4.521, 5.181, 19.149], [9.481, 7.054, 17.019], [0.068, 5.903, 11.632], [4.776, 7.366, 17.788], [1.903, 1.364, 18.878], [4.055, 10.407, 15.114], [2.753, 8.322, 15.694], [9.723, 8.812, 18.991], [1.594, 5.168, 14.92], [2.158, 1.228, 14.038], [2.525, 4.081, 15.969], [2.655, 6.218, 19.241], [0.665, 1.826, 17.306], [0.807, 6.86, 17.269], [7.348, 4.115, 17.475], [10.263, 5.542, 14.027], [10.276, 0.854, 14.271], [5.907, 0.226, 15.188], [7.109, 5.397, 15.625], [7.936, 8.058, 14.466], [1.67, 2.187, 15.736], [6.164, 9.356, 16.54], [6.497, 3.831, 14.665], [1.374, 3.777, 17.63], [2.519, 8.79, 18.831], [0.405, 9.671, 15.256], [7.332, 2.28, 17.139], [8.961, 2.067, 14.034], [5.91, 9.66, 12.179], [9.404, 2.268, 17.016], [8.507, 2.165, 12.208], [1.848, 9.751, 13.943], [7.307, 7.065, 16.907], [9.737, 3.649, 14.216]]}, "structure_after_r2SCAN": {"cell_angstrom": [10.5, 10.5, 30.0], "elements": "Si Si Si O O Si O Si O O O O O Si O Si O Si O O O Si O O Si O O O O O Si Si Si O Si Si O Si O O O O Si O Si O O O O O Si Si O O O Si Si O O O Si O O Si O O O O O O O O O O Hf O Hf Hf Hf O O Hf O O O O O O Hf Hf O Hf Hf O O Hf Hf O O Hf Hf Hf O O O Hf O Hf O Hf Hf O O O O O Hf O O Hf O O O O O O O O O O Hf O O O O O Hf O O Hf O O O Hf Nb O O O O O O O Mg Nb O Nb O O Mg O Nb Mg Mg O O O O O Mg Nb Nb Mg O O O O O", "tags": "011111111000010101011101111100100011001111100111110000000001000010010111211122221121122112212122121221212111221211121122111121211211222121222221111111111111111111111111111111111", "positions_angstrom": [[6.223, 4.49, 6.531], [6.064, 4.505, 9.57], [8.261, 2.625, 10.609], [4.031, 10.172, 12.722], [9.22, 7.313, 13.201], [1.383, 5.66, 10.686], [0.974, 4.967, 9.298], [9.556, 7.337, 11.633], [8.308, 7.368, 10.636], [4.187, 0.811, 5.881], [7.568, 8.087, 5.982], [6.368, 3.982, 8.059], [7.666, 4.291, 5.783], [5.201, 7.018, 12.982], [9.73, 7.758, 7.464], [3.2, 0.424, 11.517], [4.166, 2.169, 8.075], [5.334, 3.201, 13.82], [9.373, 4.705, 7.718], [5.51, 1.878, 16.463], [4.661, 3.277, 12.348], [6.202, 8.314, 17.245], [4.89, 8.663, 6.336], [0.622, 10.602, 16.896], [3.195, 9.252, 14.142], [6.384, 6.007, 9.923], [4.497, 5.708, 12.43], [6.711, 9.406, 10.391], [3.679, 10.112, 8.174], [10.27, 10.38, 7.191], [7.347, 10.413, 9.298], [9.988, 9.17, 8.205], [6.169, 7.696, 6.791], [6.127, 0.39, 8.356], [6.732, 7.605, 10.106], [3.98, 4.486, 11.534], [9.416, 6.224, 5.434], [9.2, 7.764, 5.929], [9.592, 3.311, 10.002], [2.362, 4.677, 11.507], [3.996, 7.895, 13.642], [0.06, 8.552, 11.23], [1.411, 8.607, 10.314], [8.571, 9.499, 8.882], [10.389, 3.931, 8.73], [5.794, 7.755, 11.637], [8.009, 1.243, 9.87], [6.988, 3.581, 10.53], [2.048, 7.104, 10.361], [6.753, 9.654, 13.758], [9.216, 4.729, 6.088], [3.746, 9.859, 6.554], [6.428, 7.874, 8.415], [5.076, 3.48, 5.926], [2.205, 9.547, 6.014], [0.645, 10.102, 5.858], [0.906, 2.618, 6.189], [0.977, 9.071, 8.825], [0.717, 1.18, 5.386], [4.5, 4.332, 10.011], [3.995, 2.358, 6.455], [5.842, 6.102, 6.493], [2.51, 2.918, 6.063], [4.596, 0.791, 8.837], [4.447, 0.791, 10.45], [0.59, 2.769, 7.809], [10.373, 3.712, 5.512], [2.437, 9.687, 10.819], [10.183, 8.895, 5.163], [6.368, 6.755, 14.074], [4.138, 3.733, 14.823], [2.312, 1.659, 11.907], [9.583, 4.762, 22.768], [4.353, 6.124, 20.885], [7.708, 4.871, 19.295], [0.657, 6.104, 20.819], [0.834, 0.627, 23.061], [6.083, 8.536, 24.158], [2.579, 3.289, 24.16], [6.083, 10.009, 22.769], [6.978, 1.364, 18.629], [9.61, 2.388, 20.488], [6.083, 2.037, 22.575], [0.914, 0.788, 20.905], [0.801, 8.689, 20.612], [4.331, 1.992, 24.533], [0.833, 1.997, 24.533], [4.35, 1.297, 20.805], [6.187, 2.126, 20.454], [9.583, 3.291, 24.16], [2.584, 10.012, 22.774], [9.571, 7.513, 20.434], [6.08, 3.288, 24.16], [9.108, 5.816, 15.57], [0.833, 7.245, 24.534], [9.586, 8.54, 24.162], [2.722, 7.535, 17.103], [2.583, 2.04, 22.575], [6.502, 8.826, 18.78], [4.333, 0.626, 23.06], [4.331, 5.874, 23.053], [8.023, 10.118, 19.296], [6.086, 7.286, 22.571], [5.694, 3.734, 19.404], [7.829, 1.993, 24.531], [0.79, 10.125, 19.04], [4.382, 8.688, 20.613], [2.495, 2.089, 20.43], [7.834, 7.243, 24.527], [0.832, 5.879, 23.057], [6.064, 7.626, 20.501], [0.829, 4.44, 24.587], [7.822, 3.377, 20.716], [9.639, 3.953, 19.113], [2.967, 3.849, 19.572], [4.331, 4.434, 24.581], [1.055, 4.764, 19.304], [9.015, 6.429, 18.728], [9.589, 2.042, 22.576], [2.584, 8.538, 24.16], [9.606, 0.984, 19.031], [0.88, 3.365, 20.774], [6.117, 6.251, 18.983], [7.802, 0.829, 20.947], [7.831, 4.435, 24.582], [7.849, 6.119, 20.95], [9.585, 10.012, 22.773], [7.918, 8.713, 20.786], [7.687, 1.351, 15.362], [6.082, 4.759, 22.768], [2.654, 7.77, 20.488], [5.574, 1.603, 13.798], [4.334, 7.241, 24.527], [2.582, 7.289, 22.573], [9.594, 7.291, 22.574], [9.43, 8.56, 15.696], [7.832, 5.874, 23.056], [3.578, 5.413, 16.97], [2.58, 4.762, 22.772], [7.833, 0.624, 23.06], [4.335, 9.682, 24.585], [7.832, 9.684, 24.586], [0.835, 9.688, 24.59], [4.354, 5.218, 18.998], [9.438, 7.091, 16.841], [0.033, 5.95, 11.605], [4.679, 7.866, 17.162], [1.759, 1.501, 18.616], [4.145, 10.078, 15.239], [2.275, 8.386, 15.424], [9.576, 8.919, 18.726], [1.618, 5.339, 14.733], [1.454, 1.441, 13.566], [2.572, 4.264, 15.757], [2.575, 6.362, 19.038], [0.649, 1.998, 16.912], [0.731, 6.802, 17.23], [7.229, 4.208, 17.233], [10.269, 5.66, 13.874], [10.113, 0.997, 14.168], [5.87, 0.216, 15.028], [7.057, 5.449, 15.446], [7.851, 8.102, 14.378], [1.742, 2.397, 15.383], [6.629, 9.703, 16.51], [6.771, 3.792, 14.331], [1.376, 3.876, 17.381], [2.354, 8.901, 18.579], [0.491, 9.618, 15.149], [7.172, 2.345, 16.946], [8.834, 2.295, 13.981], [5.78, 9.736, 12.02], [9.418, 2.496, 16.64], [8.396, 2.176, 12.17], [1.81, 10.038, 13.785], [7.25, 7.221, 16.653], [9.826, 3.763, 13.926]]}, "run_times": ["melt and quench of 2 cells with the learned potential PET-MAD, 64 runs (177 atoms): 2,523 to 6,088 s each on 4 vCPUs (AMD EPYC, Intel Xeon).", "r²SCAN relaxation, 128 runs (177 atoms): 108 to 919 s each on 16 vCPUs (AMD EPYC, Intel Xeon).", "HSE06 single point, 4 runs (177 atoms): 481 to 632 s each on 16 vCPUs (AMD EPYC)."]}